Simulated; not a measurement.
{"series": "Capture at the (+1/0) level of Lu on a cation's site, in several hosts", "what_changes": "the host", "about": "These values are gathered from the members' own records, and the series may have further members that aren't given here. A pair of members is compared in the methods that have both. The methods disagree on it if two put it in opposite orders, each by more than any stated margin, and it's otherwise too close to tell if one is within that margin. Signs are counted likewise. A percentage is null where the mean size is within the margin. Agreement between methods doesn't show that they're right.", "quantities": [{"quantity": "the level above the valence band, in eV", "methods_and_checks": ["DFT, in supercells of 120 to 224 sites, with the screened hybrid HSE06, r²SCAN with 1/ε∞ of exact exchange (DD-r²SCAN), the middle-range hybrid HISS and plain r²SCAN. Each has its own band edges and its own curves, along the line between the two charges' minima. A small v is a vacancy. HSE06's levels passed their lab check, missing 55 measured ones, mostly in Si, Ge and GaN, by 0.13 eV on average (10% of the gap), while HISS's and r²SCAN's failed it. HSE06's differences within a host missed by 0.14 eV, nearly their own mean size, its only three in oxides were about 0.4 eV too shallow, and no gate oxide or silicon nitride was checked."], "members": [{"member": "Lu_Hf in monoclinic HfO₂", "note": "Its own record has further notes. The search for starts, in HSE06 or r²SCAN, met a state well under its own lowest Lu_Hf(+1), at this charge or another, in which the host had rearranged further or another defect had formed. That state wasn't taken as a start.", "HSE06": 0.28, "DD-r²SCAN": 0.75, "HISS": 0.78}, {"member": "Lu_Hf in polar orthorhombic HfO₂", "note": "Its own record has further notes. It's outside the gap in r²SCAN. The search for starts, in HSE06 or r²SCAN, met a state well under its own lowest Lu_Hf(+1), at this charge or another, in which the host had rearranged further or another defect had formed. That state wasn't taken as a start. The search for starts, in HSE06 or r²SCAN, met a state well under its own lowest Lu_Hf(0), at this charge or another, in which the host had rearranged further or another defect had formed. That state wasn't taken as a start.", "HSE06": 0.45, "DD-r²SCAN": 0.84, "HISS": 0.88, "r²SCAN": -0.07}], "agreement": {"margin": 0.03, "all methods": {"on_each_member's_sign": {"agree": 1, "disagree": 1}, "on_each_pair's_order": {"agree": 1, "disagree": 0}}, "DD-r²SCAN against HSE06": {"on_each_member's_sign": {"agree": 2, "disagree": 0}, "on_each_pair's_order": {"agree": 1, "disagree": 0}, "mean_difference": 0.43, "mean_absolute_difference_as_percent_of_the_mean_size": 117.8, "mean_absolute_difference_in_changes_between_members_as_percent_of_their_mean_size": 47.1}, "HISS against HSE06": {"on_each_member's_sign": {"agree": 2, "disagree": 0}, "on_each_pair's_order": {"agree": 1, "disagree": 0}, "mean_difference": 0.465, "mean_absolute_difference_as_percent_of_the_mean_size": 127.4, "mean_absolute_difference_in_changes_between_members_as_percent_of_their_mean_size": 41.2}}}, {"quantity": "the mean of the two charges' relaxation energies, in eV", "methods_and_checks": ["DFT, in supercells of 120 to 224 sites, with the screened hybrid HSE06, r²SCAN with 1/ε∞ of exact exchange (DD-r²SCAN), the middle-range hybrid HISS and plain r²SCAN. Each has its own band edges and its own curves, along the line between the two charges' minima. A small v is a vacancy. These missed their lab check: 20 in HSE06, mostly in GaN, were too large by 0.17 eV on average (53% of their mean), as an offset and not a factor, though changes within a host were good to 28%."], "members": [{"member": "Lu_Hf in monoclinic HfO₂", "note": "Its own record has further notes. HSE06's, DD-r²SCAN's and HISS's rest on an extended curve."}, {"member": "Lu_Hf in polar orthorhombic HfO₂", "note": "Its own record has further notes. HSE06's, DD-r²SCAN's and r²SCAN's rest on an extended curve.", "HSE06": 1.13, "DD-r²SCAN": 1.2, "HISS": 1.3, "r²SCAN": 0.59}]}, {"quantity": "the classical barrier to capturing a hole, in eV, where the level is in the gap and the curves give one under 2.5", "methods_and_checks": ["DFT, in supercells of 120 to 224 sites, with the screened hybrid HSE06, r²SCAN with 1/ε∞ of exact exchange (DD-r²SCAN), the middle-range hybrid HISS and plain r²SCAN. Each has its own band edges and its own curves, along the line between the two charges' minima. A small v is a vacancy. These missed their lab check: half of 16 in HSE06 were 0.12 to 2.3 eV where the measured activation energy is under 0.09, so a high one doesn't show that the real capture is slow."], "members": [{"member": "Lu_Hf in monoclinic HfO₂", "note": "Its own record has further notes. HSE06's, DD-r²SCAN's and HISS's rest on an extended curve."}, {"member": "Lu_Hf in polar orthorhombic HfO₂", "note": "Its own record has further notes. HSE06's, DD-r²SCAN's and HISS's rest on an extended curve.", "HSE06": 0.08, "HISS": 0.04}]}]}